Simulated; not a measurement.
{"formula": "La2SiAt2", "space_group": "P-3m1", "property": "relaxed structure and formation energy", "method": {"name": "r²SCAN+rVV10", "program": "our DFT code", "known_error": "On layered crystals in our tests, it missed measured formation enthalpies by 0.08 eV per atom and volumes by 1.9% on average."}, "notes": ["A learned potential took the relaxation's first steps, and DFT finished it. No distortion of lower symmetry was looked for, except any that an order of spins or orbitals brings, so the crystal may be unstable against one.", "The values with spin–orbit coupling rest on a further run, with no atom moved. All the others leave it out. In our tests on six compounds, our DFT code and VASP differed by 0.01 eV per atom on average in the coupling's effect on the formation energy.", "The hull is built from a list of measured and predicted phases of these elements, in the same method. Most of those were relaxed by a learned potential and then loosely by DFT, which in a few left the potential's cell as it was.", "Nearly all the compounds of At from which the hull is built are copies of like elements' compounds, so a missing competing phase is likelier than usual.", "Spin–orbit coupling, left out unless a result names it, is strong in At. In our r²SCAN tests it raised four astatides' formation energies by 0.2 eV per At atom, lowered KAtF₄'s by as much, and narrowed the astatides' gaps by up to 0.9 eV.", "Astatine has no stable isotope, so this crystal is radioactive.", "Its two gaps alone don't show whether spin–orbit coupling has inverted the bands.", "With spin–orbit coupling a gap in r²SCAN+rVV10 is usually too narrow, unless the bands are inverted, so it needn't be nearer the real one than the gap without."], "caution": "Some of these results are doubtful; see the notes after them.", "values": {"formation_energy_eV_per_atom": -1.231, "energy_above_hull_meV_per_atom": 7, "band_gap_eV": 0.44, "gap_is_direct": false, "least_direct_gap_eV": 0.5, "density_g_per_cm3": 6.2, "volume_Å3_per_atom": 38.89, "magnetic_order": "none", "formation_energy_with_spin_orbit_eV_per_atom": -1.154, "band_gap_with_spin_orbit_eV": 0.22, "least_direct_gap_with_spin_orbit_eV": 0.44, "dimensions_of_bonding": 2, "is_polar": false, "nearest_neighbours_Å": {"La–Si": 3.08, "La–At": 3.39}, "neighbours": {"La": "3 Si at 3.08 Å and 3 At at 3.39 Å", "Si": "6 La at 3.08 Å [octahedron, angles 87 to 93°]", "At": "3 La at 3.39 Å"}, "lowest_mixture_of_other_formulas": [{"formula": "La3SiAt3", "space_group": "I4_132", "share_of_atoms": 0.7, "formation_energy_eV_per_atom": -1.276, "structure_is_by_analogy": true}, {"formula": "LaSiAt", "space_group": "P-3m1", "share_of_atoms": 0.3, "formation_energy_eV_per_atom": -1.15, "structure_is_by_analogy": true}], "energy_above_that_mixture_meV_per_atom": 7}, "structure": {"cell": {"a": 4.482, "c": 11.177}, "sites": [["La", "2d", "1/3", "2/3", 0.1494], ["Si", "1a", 0, 0, 0], ["At", "2d", "1/3", "2/3", 0.6548]], "relaxed_in": "r²SCAN+rVV10", "before_relaxation": {"source": "a guess, made by putting other elements into another crystal's structure, with its cell estimated from like compounds, by learned potentials and a fit to DFT's volumes", "space_group": "P-3m1", "cell": {"a": 4.426, "c": 11.756}, "sites": [["La", "2d", "1/3", "2/3", 0.1474], ["Si", "1a", 0, 0, 0], ["At", "2d", "1/3", "2/3", 0.6604]]}}, "notes_on_the_results": {"notes": ["With a gap as narrow as this crystal's, r²SCAN+rVV10 can put the wrong valley lowest, as it does in Ge.", "The strongest bonds, judged by their lengths, form layers, and the shortest contact between those is At–At at 4.32 Å.", "The formation energy is relative to double hcp La, diamond Si and solid At₂ (a calculated form, as the solid has never been made).", "Another structure of this formula, one built by analogy with a form of La₂GeI₂, in space group R-3m, lies 2 meV per atom below the crystal, which counts as a tie, and has nearly the same volume.", "The relaxed crystal is itself among the listed phases, one built by analogy with a form of La₂GeI₂.", "No moments survive from a start with parallel spins.", "The band gap is indirect, from Γ to M. The least direct gap lies at M.", "In r²SCAN+rVV10, a gap as narrow as this crystal's is often half the real one, or less."]}, "run_times": {"relaxation_and_ground_state": ["The learned potential PET-MAD, first guess at the structure, which DFT may not use (5 atoms): 12 s on 4 vCPUs (AMD EPYC).", "Our DFT code, r²SCAN+rVV10 single point, 3 runs (5 atoms): from 13 s (72 k-points) to 43 s (50 k-points, spin-polarised) on 4 vCPUs (Intel Xeon), summing to 86 s.", "Our DFT code, r²SCAN+rVV10 relaxation (5 atoms, 144 k-points, 23 steps): 6.3 min on 4 vCPUs (Intel Xeon).", "Our DFT code, r²SCAN+rVV10 relaxation (5 atoms, 243 k-points, 6 steps): 24 s on 16 vCPUs (AMD EPYC).", "Our DFT code, r²SCAN+rVV10 single point with band energies, 2 runs (5 atoms, 144 k-points): 10 s (bands at 13 k-points) and 35 s (bands at 70 k-points) on 4 vCPUs.", "Our DFT code, r²SCAN+rVV10+SOC single point with band energies (5 atoms, 72 k-points, bands at 8 k-points): 67 s on 4 vCPUs (Intel Xeon).", "Our DFT code, r²SCAN+rVV10+SOC single point with band energies (5 atoms, 72 k-points, with a search for the band edges over many further k-points): 51 s on 16 vCPUs (AMD EPYC).", "Together these used 59 vCPU-minutes."]}}